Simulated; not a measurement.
{"formula": "Na3Sr2YbSb2As", "space_group": "Amm2", "property": "electric field gradients and quadrupole couplings", "method": {"name": "r²SCAN+rVV10", "program": "dft", "known_error": "In our tests on 74 crystals, 83 quadrupole couplings of various elements lay typically 10% from the measured ones, and within 25% four times in five, though small ones can be far off."}, "notes": ["The gradients are for atoms at rest. Vzz is the tensor's principal value of largest size. A coupling is the size of eQVzz/h, for the isotope's tabulated quadrupole moment Q (Stone, IAEA, INDC(NDS)-0833, 2021). A site's number counts its element's sites in the structure's order.", "Spin–orbit coupling is left out, which can move the gradients at and beside Yb and Sb. In our tests it moved some heavy elements' by next to nothing, and Bi's in Bi₂Se₃ by over half.", "The remaining notes are on the crystal's structure and ground state.", "r²SCAN binds trivalent Yb too weakly, by about 0.6 eV for each Yb atom beyond its usual error, and divalent YbCl₂ by 0.4, in our tests against measurement.", "r²SCAN puts ytterbium's filled 4f states too high, so the real gap may be much wider than r²SCAN's.", "With spin–orbit coupling a gap in r²SCAN+rVV10 is usually too narrow, so it needn't be nearer the real one than the gap without."], "caution": "Some of these results are doubtful; see the notes after them.", "values": {"sites": {"Na1": {"Vzz_1e21_V_per_m2": -0.61, "asymmetry": 0.4, "isotope": "23Na", "quadrupole_coupling_size_MHz": 1.53, "highest_NQR_line_MHz": 0.785}, "Na2": {"Vzz_1e21_V_per_m2": 0.39, "asymmetry": 0.21, "isotope": "23Na", "quadrupole_coupling_size_MHz": 0.975, "highest_NQR_line_MHz": 0.491}, "Sr": {"Vzz_1e21_V_per_m2": 4.46, "asymmetry": 0.21, "isotope": "87Sr", "quadrupole_coupling_size_MHz": 32.9, "highest_NQR_line_MHz": 5.46}, "Yb": {"Vzz_1e21_V_per_m2": null}, "Sb": {"Vzz_1e21_V_per_m2": -1.17, "asymmetry": 0.89, "isotope": "121Sb", "quadrupole_coupling_size_MHz": 15.3, "highest_NQR_line_MHz": 4.13}, "As": {"Vzz_1e21_V_per_m2": -3.32, "asymmetry": 0.63, "Vzz_axis": "along a", "isotope": "75As", "quadrupole_coupling_size_MHz": 25.0, "highest_NQR_line_MHz": 13.3}}}, "structure": {"cell": {"a": 4.687, "b": 13.68, "c": 8.057}, "sites": [["Na", "2a", 0, 0, 0], ["Na", "4d", 0, 0.1174, 0.3492], ["Sr", "4e", 0.5, 0.2026, 0.0257], ["Yb", "2b", 0.5, 0, 0.6246], ["Sb", "4d", 0, 0.16, 0.7268], ["As", "2b", 0.5, 0, 0.2449]], "relaxed_in": "r²SCAN+rVV10", "starting_structure": "a calculated one from the Open Quantum Materials Database"}, "ground_state": {"method": "r²SCAN+rVV10", "program": "dft", "energy_above_hull_meV_per_atom": 61, "magnetic_order": "none"}, "notes_on_the_results": {"notes": ["In 10²¹ V/m², Vzz comes out as +7.22 (asymmetry 0.19) at Yb. That isn't given as a value, since the f shell may be partly filled, and this calculation can't be relied on for which of its orbitals are filled.", "By Löwdin's projections, As's p orbital along the axis of Vzz holds 1.53 electrons, and the two across it 1.45 each on average. These counts move charge from anions to cations, so they compare only between sites with like neighbours, and to about 0.03 electron. In our tests an imbalance of under 0.2 electron followed the gradient poorly.", "Where the asymmetry is near 1, Vzz's sign and axis say little.", "The remaining notes are on the crystal's structure and ground state.", "Spin–orbit coupling takes the ground state's density of states at the Fermi level from 0.00 to 1.73 per eV per atom."]}, "run_times": {"this_property": ["r²SCAN+rVV10 single point with electric field gradients (9 atoms, 144 k-points): 65 s on 4 vCPUs (Intel Xeon).", "r²SCAN+rVV10 single point (9 atoms, 144 k-points): 75 s on 4 vCPUs (Intel Xeon).", "Together these used 9.3 vCPU-minutes."]}}